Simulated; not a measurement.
{"formula": "Mg4TeSe2S", "space_group": "P-4m2", "property": "electric field gradients and quadrupole couplings", "method": {"name": "r²SCAN+rVV10", "program": "dft", "known_error": "In our tests on 74 crystals, 83 quadrupole couplings of various elements lay typically 10% from the measured ones, and within 25% four times in five, though small ones can be far off."}, "notes": ["The gradients are for atoms at rest. Vzz is the tensor's principal value of largest size. A coupling is the size of eQVzz/h, for the isotope's tabulated quadrupole moment Q (Stone, IAEA, INDC(NDS)-0833, 2021). A site's number counts its element's sites in the structure's order.", "Spin–orbit coupling is left out, which can move the gradients at and beside Te. In our tests it moved some heavy elements' by next to nothing, and Bi's in Bi₂Se₃ by over half.", "The remaining notes are on the crystal's structure and ground state.", "The gap in r²SCAN+rVV10 is typically 20 to 30% too narrow, by our tests."], "caution": "Some of these results are doubtful; see the notes after them.", "structure": {"cell": {"a": 4.259, "c": 11.794}, "sites": [["Mg", "2g", 0, 0.5, 0.1467], ["Mg", "2g", 0, 0.5, 0.6077], ["Te", "1a", 0, 0, 0], ["Se", "2f", 0.5, 0.5, 0.2702], ["S", "1d", 0, 0, 0.5]], "relaxed_in": "r²SCAN+rVV10", "starting_structure": "a calculated one, made by putting other elements into a structure from the Materials Project or the Crystallography Open Database and relaxing it with the learned potential PET-OMat"}, "values": {"sites": {"Mg1": {"Vzz_1e21_V_per_m2": 0.35, "asymmetry": 0.49, "Vzz_axis": "at right angles to c", "isotope": "25Mg", "quadrupole_coupling_size_MHz": 1.67, "highest_NQR_line_MHz": 0.481}, "Mg2": {"Vzz_1e21_V_per_m2": 0.6, "asymmetry": 0.81, "Vzz_axis": "along c", "isotope": "25Mg", "quadrupole_coupling_size_MHz": 2.89, "highest_NQR_line_MHz": 0.789}, "Te": {"Vzz_1e21_V_per_m2": 9.9, "asymmetry": 0.0}, "Se": {"Vzz_1e21_V_per_m2": -0.85, "asymmetry": 0.91}, "S": {"Vzz_1e21_V_per_m2": -2.28, "asymmetry": 0.0, "isotope": "33S", "quadrupole_coupling_size_MHz": 3.83, "highest_NQR_line_MHz": 1.92}}}, "ground_state": {"method": "r²SCAN+rVV10", "program": "dft", "energy_above_hull_meV_per_atom": 48, "magnetic_order": "none"}, "notes_on_the_results": {"notes": ["Where the asymmetry is near 1, Vzz's sign and axis say little."]}, "run_times": {"this_property": ["r²SCAN+rVV10 single point with electric field gradients (8 atoms, 196 k-points): 10 s on 4 vCPUs (AMD EPYC)."]}}